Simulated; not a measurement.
{"formula": "Sc8As3SeS4", "space_group": "R-3m", "property": "plasma frequency and Fermi velocity", "method": {"name": "r²SCAN", "program": "The DFT code and BoltzTraP2 26.3.1", "known_error": "In our tests on 28 metals, its plasma frequencies missed the measured ones by 13% in the median and were mostly too high, most of all in the magnets Fe and FeSn, at 1.7 and 2.6 times the measured."}, "notes": ["The sums over the Fermi surface are at 300 K, without spin–orbit coupling. The plasma frequency is Drude's, unscreened. All electrons are taken to have one mean free path λ, which isn't calculated. Correlations that make electrons heavier are left out."], "caution": "Some of these results are doubtful; see the notes after them.", "values": {"plasma_frequency_eV": 4.16, "rms_fermi_velocity_1e5_m_per_s": 5.27, "resistivity_times_mean_free_path_1e-16_ohm_m2": 16.1, "lowest_plasma_frequency_eV": 4.13, "highest_plasma_frequency_eV": 4.22, "resistivity_times_mean_free_path_along_best_axis_1e-16_ohm_m2": 15.8, "resistivity_times_mean_free_path_along_worst_axis_1e-16_ohm_m2": 16.2}, "structure": {"cell": {"a": 7.563, "c": 18.488}, "sites": [["Sc", "6c", 0, 0, 0.2506], ["Sc", "18h", 0.1624, 0.8376, 0.0804], ["As", "9d", 0.5, 0, 0.5], ["Se", "3b", 0, 0, 0.5], ["S", "3a", 0, 0, 0], ["S", "9e", 0.5, 0, 0]], "relaxed_in": "r²SCAN", "starting_structure": "a calculated one from the Alexandria database"}, "ground_state": {"method": "r²SCAN", "program": "dft", "energy_above_hull_meV_per_atom": 15, "magnetic_order": "none"}, "notes_on_the_results": {"notes": ["The plasma frequency is 4.13 eV in the ab plane and 4.22 along c, with a root mean square of 4.16. On their own k-mesh, these sums have 0.45 states per eV and atom at the Fermi level.", "The resistivity times λ is 16.2 × 10⁻¹⁶ Ω m² in the ab plane and 15.8 along c, with a harmonic mean of 16.1.", "A check of the slopes at some points suggests that the interpolation makes the plasma frequency about 3% too low."]}, "run_times": {"this_property": ["r²SCAN single point with band energies, 21 runs (16 atoms, 196 k-points): from 10 s (bands at 32 k-points) to 1.8 min (bands at 1,489 k-points) on 16 vCPUs (AMD EPYC), summing to 21 min.", "BoltzTraP2, band interpolation and Boltzmann transport, 5 runs (16 atoms, 8 bands): from 4 s (85 irreducible k-points) to 17 s (1,313 irreducible k-points) on 4 vCPUs, summing to 36 s.", "BoltzTraP2, band interpolation and Boltzmann transport, 2 runs (16 atoms, 8 bands): 53 s (3,588 irreducible k-points) and 7.9 min (10,425 irreducible k-points) on 32 vCPUs (AMD EPYC).", "Together these used 10 vCPU-hours."]}}